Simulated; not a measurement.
{"material": "amorphous Zr₅₃La₃₆Y₁₁ oxide", "family": "amorphous high-κ oxides", "design": {"base": "Zr", "second": "La", "second_percent": 36, "third": "Y", "third_percent": 11, "fourth": null, "fourth_percent": 0, "nitrogen": 0}, "nominal_atomic_percent": {"La": 13.02, "O": 63.83, "Y": 3.98, "Zr": 19.17}, "method": "One cell of this glass, which learned potentials quenched from the melt and DFT then relaxed. One cell's values scatter about the glass's. Springs kept the hot anions from pairing. So fast a quench leaves more disorder than a real glass has, and the composition may really crystallise or unmix. VASP then calculated the cells in r²SCAN+rVV10 at one k-point, without spin. A cell counts as relaxed if no force is over 0.15 eV/Å. A learned potential proposes how the ions follow a strain or a field, and directions in which it slides are pinned. That can leave one cell's modulus a fifth too high. The moduli are Voigt's averages, an upper bound. Neighbours are counted within 1.32 times the cation's usual distance to its three nearest anions, and their means are over the cations. The mean bond length averages each kind of bond's median. The formation energy is from the elements' crystals and molecules, whose runs had their own cutoff and k-meshes, with no correction. The electrons' responses are plain r²SCAN's. The spectrum is of independent electrons on a finer mesh, with the empty bands raised by HSE06's shift. Tauc's line is fitted where α is 30,000 to 200,000 per cm, and no gap is given where it ends well below the cells' lowest transitions. The index is at 633 nm, from ε∞ in a finite field, with that spectrum's dispersion.", "check_against_measurements": {"summary": "Against measurements on dense films and bulk glasses of oxides and oxynitrides, this method's mean error, and its root-mean-square error in a change, were: density 1% low and 5% (45 cases); Young's modulus 18% low and 21% (29 cases); index 1% high and 3% (34 cases); dielectric constant κ 3% low and 37% (76 cases); Tauc gap 13% low and 23% (31 cases, and 1 with no value). Over amorphous materials of all sorts, they were 1% high and 2% for 50 bond lengths, and 1% high and 13% for 53 coordination numbers. No formation energy or thermal conductivity was compared.", "properties": {"density": {"bar": "met", "least_change_taken_as_resolved": "12%"}, "Young's modulus": {"bar": "missed, with an error in a change of 21% (23% among films), against a bar of 11% and 64% for predicting no change", "least_change_taken_as_resolved": "26%"}, "refractive index": {"bar": "missed, with an error in a change of 4.1% among films, against a bar of 3.5% and 19% for predicting no change", "least_change_taken_as_resolved": "7%"}, "dielectric constant κ": {"bar": "missed, with an error in a change of 37% (45% among films), against a bar of 15% and 90% for predicting no change", "least_change_taken_as_resolved": "57%"}, "Tauc gap": {"bar": "missed, with an error in a change of 23%, against a bar of 9% and 39% for predicting no change", "least_change_taken_as_resolved": "26%"}, "mean bond length": {"bar": "missed, with an error in a change of 2.7% among films, against a bar of 2% and 22% for predicting no change", "least_change_taken_as_resolved": "4%"}, "mean coordination number": {"bar": "missed, with an error in a change of 13% (15% among films), against a bar of 10% and 69% for predicting no change", "least_change_taken_as_resolved": "17%"}}}, "known_limit": "In the comparison with measurements, five of nine films with much La or Zr had a calculated κ of 1.6 to 1.8 times the measured one, though two of LaLuO₃ had a third too little. So a rise in κ that comes from adding either may not be real.", "atoms_in_the_cell": {"La": 12, "O": 62, "Y": 4, "Zr": 19}, "density_g_per_cm3": 5.975, "youngs_modulus_gpa": 139.601, "mean_coordination": 6.714, "mean_bond_length_angstrom": 2.295, "formation_energy_ev_per_atom": -3.765, "bulk_modulus_gpa": 144.572, "shear_modulus_gpa": 52.126, "failures": [], "structure_from_the_learned_potential": {"cubic_cell_side_angstrom": 10.975, "positions_angstrom": {"La": [[1.947, 8.785, 8.27], [7.761, 1.122, 0.513], [2.269, 4.749, 2.326], [5.593, 6.422, 3.87], [9.904, 2.128, 8.265], [4.728, 2.796, 4.945], [10.204, 6.431, 7.939], [5.247, 9.585, 9.811], [4.397, 6.168, 7.303], [1.303, 0.544, 0.066], [9.712, 6.219, 3.629], [1.804, 0.513, 4.279]], "O": [[8.572, 2.476, 4.554], [5.732, 10.801, 0.837], [1.082, 10.819, 6.495], [9.439, 8.304, 4.908], [9.221, 5.807, 10.202], [2.205, 5.85, 6.557], [6.527, 6.029, 10.91], [2.712, 3.021, 6.16], [4.112, 7.591, 9.313], [8.782, 3.142, 10.038], [1.386, 6.379, 9.294], [5.666, 0.052, 3.66], [7.865, 6.076, 7.531], [1.223, 8.867, 3.778], [8.055, 10.589, 2.559], [8.402, 5.25, 1.717], [5.659, 4.67, 6.07], [3.004, 10.573, 9.194], [0.336, 0.892, 2.285], [5.727, 10.22, 7.491], [9.759, 10.589, 0.361], [6.418, 1.472, 5.688], [7.939, 0.432, 9.199], [2.585, 6.816, 0.95], [0.329, 2.825, 10.549], [9.99, 0.002, 4.338], [6.252, 3.163, 10.836], [10.828, 4.024, 2.523], [2.576, 2.787, 8.938], [0.609, 5.231, 0.509], [3.282, 2.506, 3.112], [5.004, 4.904, 9.155], [7.316, 7.722, 2.381], [7.7, 8.774, 10.453], [0.327, 4.119, 7.927], [4.915, 5.16, 1.876], [4.841, 8.689, 3.644], [1.261, 9.163, 0.816], [8.986, 8.815, 7.546], [5.735, 7.676, 6.058], [6.69, 4.216, 3.82], [7.741, 3.093, 7.505], [0.481, 8.095, 6.608], [3.589, 1.696, 0.275], [10.036, 7.577, 1.488], [10.715, 8.277, 9.568], [6.149, 2.193, 2.298], [3.795, 0.404, 5.638], [3.199, 6.63, 3.712], [4.918, 8.231, 0.927], [3.193, 4.502, 10.892], [10.868, 0.08, 8.93], [5.064, 1.816, 8.368], [3.055, 10.731, 2.357], [7.774, 6.236, 4.892], [8.798, 2.692, 1.726], [8.729, 0.414, 6.587], [7.133, 9.619, 5.201], [0.91, 5.644, 4.354], [0.547, 2.569, 4.779], [9.802, 4.762, 5.805], [3.274, 8.507, 6.203]], "Y": [[10.251, 9.762, 2.392], [7.313, 4.633, 9.223], [2.978, 8.544, 2.25], [2.929, 1.136, 7.535]], "Zr": [[6.244, 9.466, 2.343], [10.234, 9.889, 6.109], [4.427, 1.167, 2.001], [10.178, 2.315, 3.304], [6.652, 4.057, 1.8], [8.117, 7.111, 0.557], [4.455, 6.296, 10.937], [7.777, 4.238, 5.712], [1.481, 4.317, 9.711], [6.794, 0.992, 7.577], [7.794, 0.497, 4.511], [0.678, 7.296, 0.144], [1.038, 4.211, 5.926], [9.345, 9.802, 9.514], [9.828, 4.107, 0.567], [1.879, 7.401, 5.123], [4.413, 3.013, 9.919], [5.032, 9.733, 5.488], [7.753, 7.837, 6.155]]}}, "structure_relaxed_by_dft": {"cubic_cell_side_angstrom": 10.968, "positions_angstrom": {"La": [[1.968, 8.727, 8.286], [7.757, 1.112, 0.52], [2.284, 4.74, 2.317], [5.584, 6.41, 3.869], [9.896, 2.126, 8.261], [4.698, 2.787, 4.991], [10.203, 6.447, 7.939], [5.246, 9.585, 9.798], [4.394, 6.168, 7.288], [1.324, 0.55, 0.058], [9.69, 6.222, 3.618], [1.801, 0.535, 4.27]], "O": [[8.566, 2.479, 4.552], [5.721, 10.793, 0.83], [1.067, 10.845, 6.482], [9.443, 8.281, 4.923], [9.242, 5.824, 10.213], [2.19, 5.862, 6.563], [6.529, 6.037, 10.884], [2.682, 3.009, 6.169], [4.125, 7.588, 9.299], [8.773, 3.159, 10.029], [1.388, 6.37, 9.291], [5.663, 0.039, 3.654], [7.862, 6.128, 7.565], [1.229, 8.886, 3.779], [8.049, 10.56, 2.543], [8.391, 5.248, 1.71], [5.654, 4.674, 6.068], [3.005, 10.54, 9.199], [0.337, 0.902, 2.281], [5.735, 10.21, 7.492], [9.767, 10.601, 0.356], [6.414, 1.464, 5.675], [7.938, 0.436, 9.196], [2.582, 6.811, 0.94], [0.325, 2.812, 10.554], [9.973, 0.005, 4.325], [6.24, 3.152, 10.837], [10.828, 4.031, 2.515], [2.554, 2.743, 8.948], [0.621, 5.218, 0.501], [3.297, 2.531, 3.114], [5.003, 4.895, 9.141], [7.306, 7.693, 2.394], [7.704, 8.788, 10.471], [0.322, 4.118, 7.927], [4.923, 5.16, 1.863], [4.836, 8.679, 3.641], [1.258, 9.153, 0.806], [8.983, 8.83, 7.551], [5.737, 7.679, 6.053], [6.664, 4.199, 3.815], [7.73, 3.094, 7.497], [0.485, 8.102, 6.608], [3.597, 1.7, 0.284], [10.036, 7.572, 1.508], [10.718, 8.278, 9.561], [6.183, 2.159, 2.308], [3.789, 0.404, 5.636], [3.185, 6.625, 3.701], [4.919, 8.214, 0.937], [3.196, 4.492, 10.875], [10.865, 0.088, 8.912], [5.051, 1.807, 8.335], [3.054, 10.732, 2.347], [7.769, 6.21, 4.905], [8.772, 2.711, 1.738], [8.733, 0.432, 6.583], [7.144, 9.62, 5.199], [0.89, 5.658, 4.352], [0.527, 2.581, 4.775], [9.793, 4.742, 5.813], [3.272, 8.504, 6.194]], "Y": [[10.256, 9.763, 2.373], [7.306, 4.646, 9.202], [2.978, 8.541, 2.242], [2.889, 1.101, 7.533]], "Zr": [[6.237, 9.439, 2.328], [10.229, 9.901, 6.106], [4.434, 1.171, 2.01], [10.171, 2.318, 3.291], [6.658, 4.034, 1.805], [8.11, 7.105, 0.565], [4.457, 6.285, 10.929], [7.771, 4.197, 5.678], [1.48, 4.301, 9.706], [6.803, 0.995, 7.568], [7.781, 0.491, 4.482], [0.669, 7.283, 0.147], [1.013, 4.224, 5.921], [9.342, 9.805, 9.506], [9.825, 4.107, 0.563], [1.865, 7.413, 5.116], [4.416, 2.995, 9.895], [5.036, 9.722, 5.487], [7.758, 7.828, 6.158]]}}, "run_times": ["melt and quench on the learned potential PET-MAD-S 1.6 (with VASP's single points, to correct its pressure), 6 runs (97 to 102 atoms): 7,183 to 14,012 s each on 4 vCPUs (AMD EPYC).", "r²SCAN+rVV10 relaxation in VASP, 6 runs (97 to 102 atoms): 341 to 911 s each on 16 vCPUs (AMD EPYC, Intel Xeon).", "r²SCAN response to a field in VASP, 4 runs (97 to 102 atoms): 2,931 to 3,645 s each on 16 vCPUs (AMD EPYC).", "r²SCAN response to a field in VASP (again, by damped steps, as the Born charges had missed their sum rule), 2 runs (97 atoms): 3,263 to 3,823 s each on 16 vCPUs (AMD EPYC).", "r²SCAN+rVV10 force constants in VASP, 4 runs (97 to 102 atoms): 669 to 1,932 s each on 16 vCPUs (AMD EPYC, Intel Xeon).", "r²SCAN+rVV10 elastic constants in VASP, with no result: 1,020 s on 16 vCPUs (AMD EPYC).", "HSE06 levels in VASP, 4 runs (97 to 102 atoms): 238 to 662 s each on 16 vCPUs (AMD EPYC, Intel Xeon).", "r²SCAN optical spectrum in VASP, 4 runs (97 to 102 atoms): 858 to 1,795 s each on 16 vCPUs (AMD EPYC, Intel Xeon).", "r²SCAN+rVV10 elastic constants in VASP, 5 runs (97 to 102 atoms): 1,006 to 2,590 s each on 16 vCPUs (AMD EPYC)."]}